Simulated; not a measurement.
{"formula": "V5Mo2Cr2", "space_group": "P-1", "property": "plasma frequency and Fermi velocity", "method": {"name": "r²SCAN", "program": "The DFT code and BoltzTraP2 26.3.1", "known_error": "In our tests on 28 metals, its plasma frequencies missed the measured ones by 13% in the median and were mostly too high, most of all in the magnets Fe and FeSn, at 1.7 and 2.6 times the measured."}, "notes": ["The sums over the Fermi surface are at 300 K, without spin–orbit coupling. The plasma frequency is Drude's, unscreened. All electrons are taken to have one mean free path λ, which isn't calculated. Correlations that make electrons heavier are left out.", "These are the figures of the magnetic order that is given, and can change much with that order.", "The remaining notes are on the crystal's structure and ground state.", "r²SCAN puts the magnetic metals Cr, Fe and Co too low in energy beside many of their compounds, so one that has been made can seem unstable, most of all where that element is among its competing phases."], "caution": "Some of these results are doubtful; see the notes after them.", "structure": {"cell": {"a": 2.624, "b": 6.504, "c": 7.274, "alpha": 99.83, "beta": 89.71, "gamma": 96.98}, "sites": [["V", "1a", 0, 0, 0], ["V", "2i", 0.1026, 0.3311, 0.5514], ["V", "2i", 0.4458, 0.3285, 0.2267], ["Mo", "2i", 0.2215, 0.6726, 0.1159], ["Cr", "2i", 0.3367, 0.9955, 0.6592]], "relaxed_in": "r²SCAN", "starting_structure": "a calculated one from the Alexandria database"}, "values": {"plasma_frequency_eV": 4.28, "rms_fermi_velocity_1e5_m_per_s": 3.0, "resistivity_times_mean_free_path_1e-16_ohm_m2": 8.98, "lowest_plasma_frequency_eV": 3.87, "highest_plasma_frequency_eV": 4.77, "resistivity_times_mean_free_path_along_best_axis_1e-16_ohm_m2": 7.51, "resistivity_times_mean_free_path_along_worst_axis_1e-16_ohm_m2": 10.5}, "ground_state": {"method": "r²SCAN", "program": "dft", "energy_above_hull_meV_per_atom": 75, "magnetic_order": "antiferromagnetic"}, "notes_on_the_results": {"notes": ["The plasma frequency is 4.77 eV at 15° from a, 4.15 at 11° from [11−1] and 3.87 at 16° from [111], with a root mean square of 4.28. On their own k-mesh, these sums have 1.05 states per eV and atom at the Fermi level.", "The resistivity times λ is 7.51 × 10⁻¹⁶ Ω m² at 20° from a, 9.43 at 8° from [11−1] and 10.5 at 7° from [111], with a harmonic mean of 8.98.", "These figures aren't quite converged: between the two densest k-meshes that were used, the lowest, the middle and the highest plasma frequency differ by 0.17, 0.17 and 0.11 eV, and their root mean square by 3%.", "A check of the slopes at some points suggests that the interpolation makes the plasma frequency about 4% too low.", "The remaining notes are on the crystal's structure and ground state.", "Only some starts reach its moments, and DFT often gives such a metal moments that the real one lacks, so this one's may not be real."]}, "run_times": {"this_property": ["r²SCAN single point with band energies, 46 runs (18 atoms, 420 k-points, spin-polarised): from 72 s to 3.3 min (both of those: bands at 390 k-points) on 16 vCPUs, summing to 86 min.", "BoltzTraP2, band interpolation and Boltzmann transport, 3 runs (18 atoms, 30 bands): from 7 s (163 irreducible k-points) to 17 s (1,255 irreducible k-points) on 4 vCPUs (AMD EPYC), summing to 33 s.", "BoltzTraP2, band interpolation and Boltzmann transport, 2 runs (18 atoms, 30 bands): 60 s (3,512 irreducible k-points) and 4.6 min (10,151 irreducible k-points) on 32 vCPUs.", "Together these used 26 vCPU-hours."]}}